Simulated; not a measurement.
{"formula": "Cd2FeSbO6", "space_group": "R3", "property": "Mössbauer parameters", "of": {"nucleus": "121Sb"}, "method": {"name": "r²SCAN", "program": "dft", "known_error": "In our tests its isomer shifts missed 16 measured ones by 0.5 mm/s on average, and its quadrupole couplings missed 83 measured ones of various elements, three of them Sb's, by 10% in the median."}, "notes": ["The parameters are for atoms at rest. Velocities are for the γ ray of 37.13 keV. They are calculated without the U, on the structure and in the magnetic order that r²SCAN+U gave. The coupling is eQVzz, for the ground level's tabulated quadrupole moment Q of −543 mb (Stone, IAEA, INDC(NDS)-0833, 2021).", "The hyperfine field rests on the calculated magnetic order, leaves out its orbital and dipolar parts, and isn't given as a value. At Sb in Pd₂MnSb it was 15% too large (Phys. Rev. C 13, OSTI 7362589).", "The isomer shift is against InSb, from the density at the nucleus by a straight line that is fitted to the measured shifts of 16 sites. In our tests that line put InSb itself at +0.47 mm/s, and not at zero. How well it ranks similar crystals hasn't been tested.", "Spin–orbit coupling is left out, which can move the gradients at and beside Sb. In our tests it moved some heavy elements' by next to nothing, and Bi's in Bi₂Se₃ by over half.", "The gradients are those of the magnetic state, whose order, uneven filling of the orbitals or slight distortion can give a site a gradient or an asymmetry that the structure's symmetry forbids.", "The remaining notes are on the crystal's structure and ground state.", "In our tests on oxides, the gap in r²SCAN with a U missed measured ones by 0.5 eV on average, and was about as often too wide as too narrow.", "r²SCAN+U can choose the wrong magnetic order, or give one to a crystal that really has none."], "values": {"sites": {"Sb": {"isomer_shift_mm_per_s": 7.6, "quadrupole_coupling_mm_per_s": -0.67, "Vzz_1e21_V_per_m2": 1.53, "asymmetry": 0.0, "Vzz_axis": "along c", "contact_hyperfine_field_T": null}}}, "structure": {"cell": {"a": 5.355, "c": 14.949}, "sites": [["Cd", "3a", 0, 0, 0], ["Cd", "3a", 0, 0, 0.2687], ["Fe", "3a", 0, 0, 0.4789], ["Sb", "3a", 0, 0, 0.7892], ["O", "9b", 0.0103, 0.623, 0.0563], ["O", "9b", 0.0544, 0.3557, 0.5394]], "relaxed_in": "r²SCAN+U (U = 2.5 eV on Fe)", "starting_structure": "a calculated one, made by putting other elements into a structure from the Materials Project or the Crystallography Open Database and relaxing it with the learned potential PET-OMat"}, "ground_state": {"method": "r²SCAN+U", "program": "dft", "energy_above_hull_meV_per_atom": 0, "magnetic_order": "antiferromagnetic"}, "notes_on_the_results": {"notes": ["At Sb the calculation gives a contact hyperfine field of size 0.8 T.", "By Löwdin's projections, Sb's valence shell holds 1.02 s and 1.82 p electrons, of which the p orbital along the axis of Vzz holds 0.60 electrons, and the two across it 0.61 each on average. These counts move charge from anions to cations, so they compare only between sites with like neighbours, and to about 0.03 electron. In our tests an imbalance of under 0.2 electron followed the gradient poorly. In a few test crystals an s electron was worth about −19 mm/s of shift, and a p electron +1."]}, "run_times": {"this_property": ["r²SCAN single point, 2 runs (20 atoms, spin-polarised): 16 s (36 k-points) and 46 s (160 k-points) on 16 vCPUs (Intel Xeon).", "r²SCAN single point with electric field gradients (20 atoms, 160 k-points, spin-polarised): 46 s on 16 vCPUs (AMD EPYC).", "r²SCAN single point (20 atoms, 160 k-points, spin-polarised): 2.6 min on 16 vCPUs (AMD EPYC).", "Together these used 70 vCPU-minutes."]}}